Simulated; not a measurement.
{"formula": "Ba(AsF6)F", "space_group": "P-1", "property": "point defect", "of": {"defect": "interstitial As"}, "method": {"name": "r²SCAN supercell at one k-point, searched from several starting structures in PBEsol, corrected for its size, and set against HSE06's band edges", "program": "VASP 6.6.1, with our DFT code for the band edges and the permittivity, and pydefect 0.10.1 for the correction"}, "notes": ["Charges from +3 to +1 were calculated, in a supercell of 90 atoms whose images lie 10.9 Å apart. There, at one mean-value k-point, away from Γ, VASP relaxed twelve defect structures with PBEsol, and then, with r²SCAN, the best at each charge that the defect held. A relaxation stops, often at its first step in the second functional, once it is predicted to gain under 4 meV more in the first or 8 meV in the second, and that gain is counted. One that runs out of steps may have up to 50 meV left. The size correction (after Kumagai and Oba) uses a static permittivity of 6.8 to 8.1 by axis.", "Each charge's spin was chosen at a k-point that splits degenerate levels, and in PBEsol unless another came close there, so a higher one may be the true one. Only its likeliest places were calculated, so a lower one may have been missed. Only the nearest neighbours are listed, so longer bonds may be left out.", "The remaining notes are on the crystal's structure and ground state.", "The gap of a halide in r²SCAN is typically 25 to 35% too narrow, by our tests."], "caution": "Some of these results are doubtful; see the notes after them.", "values": {"stable_charges": null, "transition_levels": null, "formation_energy_with_fermi_level_at_valence_band_top_eV": null, "formation_energy_with_fermi_level_in_mid_gap_eV": null}, "structure": {"cell": {"a": 4.75, "b": 7.469, "c": 7.633, "alpha": 106.83, "beta": 102.17, "gamma": 90.23}, "sites": [["Ba", "2i", 0.1691, 0.3368, 0.2783], ["As", "2i", 0.3543, 0.1872, 0.7902], ["F", "2i", 0.0882, 0.0642, 0.846], ["F", "2i", 0.1305, 0.1816, 0.5783], ["F", "2i", 0.212, 0.3956, 0.9007], ["F", "2i", 0.2851, 0.5809, 0.5994], ["F", "2i", 0.3776, 0.6884, 0.2565], ["F", "2i", 0.4258, 0.7995, 0.9905], ["F", "2i", 0.4899, 0.977, 0.6895]], "relaxed_in": "r²SCAN", "starting_structure": "a guess, made by putting other elements into another crystal's structure, and relaxing or resizing it with learned potentials"}, "ground_state": {"method": "r²SCAN", "program": "our DFT code", "energy_above_hull_meV_per_atom": 0, "magnetic_order": "none"}, "notes_on_the_results": {"notes": ["The band edges are HSE06's, by our DFT code, 6.4 eV apart. Aligned by the mean electrostatic potential, HSE06's valence-band top lies 0.99 eV below r²SCAN's, and its conduction-band bottom 0.62 eV above r²SCAN's, whose gap is 4.77 eV with the supercell's settings. Unless it is said below, a deep level stays put while those edges move, so its depth changes by that edge's shift.", "The defect's levels aren't settled, since at a charge of +3 the whole cell rearranged. Started from the same rearrangement, the perfect supercell gains nothing that matters in PBEsol, so the rearrangement is the defect's own, and reaches too far for this cell.", "The study goes on without counting those runs of the defect, so none of the numbers below is settled. As the Fermi level rises through the gap, the defect's charge goes from +3 to +2, then +1, then 0. (+3/+2) lies 1.15 eV above the valence-band top and 5.23 eV below the conduction-band bottom. (+2/+1) lies 1.55 eV above the valence-band top and 4.83 eV below the conduction-band bottom. (+1/0) isn't settled: at a charge of 0, its electron might trap itself in so polar a crystal, and no distortion that would trap it was calculated. It isn't known whether the defect can turn negative.", "At a charge of +3, it has 4 F at 1.76 to 2.09 Å, and one F atom has moved 0.9 Å towards it. At a charge of +2, with one unpaired electron and 55% of the atoms' spin on two As and one F, it has 4 F at 1.77 to 1.82 Å, and 2 F atoms have moved 1.0 Å off their sites. At a charge of +1, it has 4 F at 1.87 to 1.93 Å, and 2 F atoms have moved 1.0 Å off their sites.", "Formation energy, not settled: 2.14 eV with the Fermi level in mid-gap (−3.76 eV at the valence-band top and 5.08 eV or less at the conduction-band bottom), under the conditions of growth that favour the defect most, with a chemical potential, counted from the element at 0 K, of −0.90 eV for As, in equilibrium with solid AsF₃ from the Materials Project and solid BaAsF₅ (structure by analogy). Under the conditions that favour it least, it costs 8.21 eV more. Where the energy is below zero, the defect would form until it had moved the Fermi level.", "At a charge of +2 the defect can capture an electron from the conduction-band bottom, which frees 4.83 eV. Its luminescence isn't settled, since its levels aren't, so these numbers are only for information. The atoms then move, by 6.5 amu^½ Å in mass-weighted distance, and give 1.74 eV to phonons, so the emission peaks at 3.10 eV. Of that relaxation, 0.55 eV is the correction for the cell's size, mostly for the ions' polarisation beyond it. The motion and its forces are only those within the cell. By the forces that set off that motion, the phonons' mean energy is 61 meV, and so the Huang–Rhys factor is 28. That makes the band 0.77 eV wide at half its height in the cold, and 0.84 eV at 300 K. The two states' parabolas cross 1.4 eV up, which is the classical barrier to capture without light. Any error in HSE06's gap passes into these energies.", "At a charge of +3 at least one starting structure didn't settle, or rearranged the whole cell, and is left out. The search stops at a charge of +3, though the defect has more electrons to lose. So a level may be missing, and the formation energy too high where the Fermi level is low.", "These further numbers aren't settled. Another state at a charge of +3 isn't counted, since the whole cell rearranged. If it is counted, then by r²SCAN's own states, at +3, +2 and +1, (+3/+1) lies 2.65 eV above the valence-band top. With a calculated band mass of 0.97 free-electron masses, a hydrogen-like model would bind the electron at a charge of 0 by roughly 0.25 eV."], "on_the_method": {"known_error": "This sort of defect wasn't checked systematically, but donors' levels deeper than 0.1 eV were 0.4 eV from measured ones on average, and anion vacancies' 0.6 eV; formation energies were 0.5 eV off for Schottky and Frenkel pairs, nearly all in halides, and a like calculation of neutral oxygen vacancies was 0.8 eV off."}}, "run_times": {"this_property": ["Our DFT code, r²SCAN single point (18 atoms, 45 k-points): 18 s on 4 vCPUs (AMD EPYC).", "Our DFT code, HSE06 single point with band energies (18 atoms, 24 k-points, bands at 3 k-points): 83 s on 16 vCPUs (AMD EPYC).", "Our DFT code, r²SCAN single point with band energies (18 atoms, 72 k-points, bands at 4 k-points): 8 s on 16 vCPUs (AMD EPYC).", "Our DFT code, r²SCAN DFPT Γ-point phonons, permittivity and Born charges with their ground state (18 atoms, 45 k-points, further k-points of its own for the field's response): 59 s on 16 vCPUs (AMD EPYC).", "pydefect, finite-size charge corrections, 18 runs: 2 to 4 s each on 4 vCPUs (AMD EPYC), summing to 44 s.", "Its runs, timed or not, include those on the perfect crystal, and any on an element, but not those behind its hull of competing phases."]}}